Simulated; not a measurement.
{"formula": "LaRuGa2", "space_group": "Pnma", "property": "Bader charges", "method": {"name": "r²SCAN, with Bader's analysis of the density", "program": "our DFT code", "known_error": "In our tests on over 100 crystals, our DFT code's and VASP's mean charges of an element differed by 0.01 e in the median, and by about 0.3 e at most, in perchlorates, where our DFT code's match a calculation with all the electrons."}, "notes": ["A Bader charge is not an oxidation state: in a salt it's usually smaller, and in an alloy it also counts how the atoms share the space.", "Our own script averages the atoms' charges, and gives any maximum of the density on a bond between two like atoms of a non-metal or metalloid to those atoms.", "Electrons between the atoms, as in an electride, count as an atom's unless the density has a maximum there."], "structure": {"cell": {"a": 7.519, "b": 6.766, "c": 6.253}, "sites": [["La", "4c", 0.0409, 0.25, 0.1028], ["Ru", "4c", 0.3481, 0.25, 0.8439], ["Ga", "8d", 0.1467, 0.0594, 0.5862]], "relaxed_in": "r²SCAN", "starting_structure": "a calculated one from the Open Quantum Materials Database"}, "values": {"mean_charges_e": {"La": 1.36, "Ru": -1.0, "Ga": -0.18}, "mean_basin_volumes_Å3": {"La": 22.5, "Ru": 21.3, "Ga": 17.9}}, "ground_state": {"method": "r²SCAN", "program": "our DFT code", "energy_above_hull_meV_per_atom": 0, "magnetic_order": "none"}, "run_times": {"this_property": ["Our DFT code, r²SCAN single point with Bader charges (16 atoms, 300 k-points): 24 s on 16 vCPUs (AMD EPYC)."]}}